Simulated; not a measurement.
{"material": "amorphous Hf₇₆Zr₁₈Y₆ oxide", "family": "amorphous high-κ oxides", "design": {"base": "Hf", "second": "Zr", "second_percent": 18, "third": "Y", "third_percent": 6, "fourth": null, "fourth_percent": 0, "nitrogen": 0}, "nominal_atomic_percent": {"Hf": 25.59, "O": 66.33, "Y": 2.02, "Zr": 6.06}, "method": "The learned potential PET-MAD-S 1.6 cooled 6 melts of about 100 atoms (starting temperature 4100 to 4500 K) at 89 to 280 K/ps, with its pressure corrected to DFT's, to 45% of their starting temperature, and then to 300 K in a few ps. r²SCAN+rVV10 then relaxed each glass's atoms and volume at 0 K. Springs kept the hot anions from pairing. So fast a quench leaves more disorder than a real glass has, and the composition may really crystallise or unmix. VASP then calculated the cells in r²SCAN+rVV10 at one k-point, without spin. A cell counts as relaxed if no force is over 0.15 eV/Å. A learned potential proposes how the ions follow a strain or a field, and directions in which it slides are pinned. That can leave one cell's modulus a fifth too high. The moduli are Voigt's averages, an upper bound. Neighbours are counted within 1.32 times the cation's usual distance to its three nearest anions, and their means are over the cations. The mean bond length averages each kind of bond's median. The formation energy is from the elements' crystals and molecules, whose runs had their own cutoff and k-meshes, with no correction. The electrons' responses are plain r²SCAN's. The spectrum is of independent electrons on a finer mesh, with the empty bands raised by HSE06's shift. Tauc's line is fitted where α is 30,000 to 200,000 per cm, and no gap is given where it ends well below the cells' lowest transitions. The index is at 633 nm, from ε∞ in a finite field, with that spectrum's dispersion.", "check_against_measurements": {"summary": "Against measurements on dense films and bulk glasses of oxides and oxynitrides, this method's mean error, and its root-mean-square error in a change, were: density 1% low and 5% (45 cases); Young's modulus 18% low and 21% (29 cases); index 1% high and 3% (34 cases); dielectric constant κ 3% low and 37% (76 cases); Tauc gap 13% low and 23% (31 cases, and 1 with no value). Over amorphous materials of all sorts, they were 1% high and 2% for 50 bond lengths, and 1% high and 13% for 53 coordination numbers. No formation energy or thermal conductivity was compared.", "properties": {"density": {"bar": "met", "least_change_taken_as_resolved": "12%"}, "Young's modulus": {"bar": "missed, with an error in a change of 21% (23% among films), against a bar of 11% and 64% for predicting no change", "least_change_taken_as_resolved": "26%"}, "refractive index": {"bar": "missed, with an error in a change of 4.1% among films, against a bar of 3.5% and 19% for predicting no change", "least_change_taken_as_resolved": "7%"}, "dielectric constant κ": {"bar": "missed, with an error in a change of 37% (45% among films), against a bar of 15% and 90% for predicting no change", "least_change_taken_as_resolved": "57%"}, "Tauc gap": {"bar": "missed, with an error in a change of 23%, against a bar of 9% and 39% for predicting no change", "least_change_taken_as_resolved": "26%"}, "mean bond length": {"bar": "missed, with an error in a change of 2.7% among films, against a bar of 2% and 22% for predicting no change", "least_change_taken_as_resolved": "4%"}, "mean coordination number": {"bar": "missed, with an error in a change of 13% (15% among films), against a bar of 10% and 69% for predicting no change", "least_change_taken_as_resolved": "17%"}}}, "density_g_per_cm3": {"mean": 8.562, "standard_error": 0.115, "cells": 6}, "youngs_modulus_gpa": {"mean": 150.74, "standard_error": 6.465, "cells": 6}, "refractive_index": {"mean": 2.122, "standard_error": 0.015, "cells": 4}, "static_dielectric_constant": {"mean": 20.716, "standard_error": 0.287, "cells": 4}, "tauc_gap_ev": {"mean": 5.274, "standard_error": 0.056, "cells": 4}, "mean_coordination": {"mean": 6.403, "standard_error": 0.088, "cells": 6}, "mean_bond_length_angstrom": {"mean": 2.121, "standard_error": 0.005, "cells": 6}, "formation_energy_ev_per_atom": {"mean": -3.723, "standard_error": 0.011, "cells": 6}, "reuss_lower_bound_on_youngs_modulus_gpa": 133.549, "neighbours": {"Hf": {"O": {"number": 6.353, "median_distance_angstrom": 2.104}}, "O": {"Hf": {"number": 2.455, "median_distance_angstrom": 2.104}, "Y": {"number": 0.207, "median_distance_angstrom": 2.303}, "Zr": {"number": 0.588, "median_distance_angstrom": 2.129}}, "Y": {"O": {"number": 6.833, "median_distance_angstrom": 2.303}}, "Zr": {"O": {"number": 6.472, "median_distance_angstrom": 2.129}}}, "spectrum": {"note": "Near and below the gap it includes the defect states that so fast a quench leaves.", "photon_energy_ev": [4.3, 4.8, 5.3, 5.8, 6.3, 6.8, 7.3, 7.8, 8.3], "epsilon_2": [0.0, 0.001, 0.057, 0.381, 1.335, 2.676, 4.088, 5.085, 5.599]}, "notes_on_the_results": {"remarks": ["1 of the 6 melts showed Bragg peaks at first, and ended amorphous only when cooled again, faster.", "HSE06's highest filled and lowest empty levels at Γ, which may be a defect's, lie 4.75, 5.27, 5.16, 5.13 eV apart in the cells. It puts the six levels on each side of the gap 1.12 eV further apart, on average, than r²SCAN does.", "Tauc's line is fitted to the cells' mean r²SCAN spectrum of independent electrons, raised by that much, where α is 30,000 to 200,000 cm⁻¹. α first reaches 10,000 cm⁻¹ at 5.40 eV and 100,000 cm⁻¹ at 6.10 eV.", "The cells' own indices are 2.093, 2.141, 2.155, 2.101, and those cells' mean density is 8.655 g/cm³."]}, "run_times": ["melt and quench on the learned potential PET-MAD-S 1.6 (with VASP's single points, to correct its pressure), 6 runs (98 to 101 atoms): 7,113 to 10,944 s each on 4 vCPUs (AMD EPYC).", "r²SCAN+rVV10 relaxation in VASP, 6 runs (98 to 101 atoms): 267 to 967 s each on 16 vCPUs (AMD EPYC, Intel Xeon).", "r²SCAN response to a field in VASP, 4 runs (98 to 101 atoms): 1,740 to 2,267 s each on 16 vCPUs (AMD EPYC).", "r²SCAN+rVV10 force constants in VASP, 4 runs (98 to 101 atoms): 597 to 868 s each on 16 vCPUs (AMD EPYC, Intel Xeon).", "r²SCAN+rVV10 elastic constants in VASP, 6 runs (98 to 101 atoms): 770 to 1,381 s each on 16 vCPUs (AMD EPYC, Intel Xeon).", "HSE06 levels in VASP, 4 runs (98 to 101 atoms): 285 to 356 s each on 16 vCPUs (AMD EPYC).", "r²SCAN optical spectrum in VASP, 4 runs (98 to 101 atoms): 641 to 867 s each on 16 vCPUs (AMD EPYC, Intel Xeon)."]}